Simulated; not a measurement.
{"formula": "Cu3Au2Be2", "space_group": "C2/m", "property": "orbital make-up of the electronic states", "method": {"name": "r²SCAN, with Löwdin's projections of the states", "program": "our DFT code", "known_error": "In our tests on 61 crystals, our DFT code and VASP agreed within 0.05 eV on a centre and 1 point on a share nine times in ten, but another choice of orbitals often changes a share by 10 to 60% of itself, and typically moves a centre by 0.1 eV, or by 0.3 for an early metal's d and 0.7 for a metal's p."}, "notes": ["Our DFT code projects the states on free atoms' orbitals, made orthogonal by Löwdin's method, and our own script averages over energy, so counts and shares are approximate.", "A shell's centre is the mean energy of the middle 80% of its filled states, over all its element's atoms, and its marks are the means around their 10% and 90% points. Its count includes its share of the bonds, so a formally empty shell has one too.", "Energies are from the Fermi level, and states are counted down to −12 eV. A shell may have gaps between its marks, so its centre is a mean and needn't be a level. Weight in a distant band can pull a mark far out, and the centre too.", "Densities of states are of both spins, and are converged to about 5%, except beside narrow peaks and in dips. Those at the Fermi level are averaged over about 0.1 eV, so beside a steep edge they take in its tail.", "These states are calculated without spin–orbit coupling, which would split Au 5d."], "caution": "Some of these results are doubtful; see the notes after them.", "values": {"filled_shells": {"Cu 3d": {"electrons_per_atom": 9.7, "centre_eV": -3.26, "lower_mark_eV": -5.0, "upper_mark_eV": -2.2}, "Au 5d": {"electrons_per_atom": 9.6, "centre_eV": -5.45, "lower_mark_eV": -6.9, "upper_mark_eV": -3.1}}, "states_at_the_fermi_level_per_eV_per_atom": 0.24, "mean_states_per_eV_per_atom_in_ranges_from_the_fermi_level": {"−1.5 to 0 eV": 0.28, "−0.3 to 0 eV": 0.24, "0 to 0.3 eV": 0.24, "0 to 1.5 eV": 0.24}, "shares_at_the_fermi_level_percent": {"Cu 3d": 16, "Au 5d": 9, "the rest": 74}, "states_at_the_fermi_level_per_eV_per_atom_of_its_element": {"Cu 3d": 0.091, "Au 5d": 0.077}}, "structure": {"cell": {"a": 8.151, "b": 3.586, "c": 6.158, "beta": 108.68}, "sites": [["Cu", "2a", 0, 0, 0], ["Cu", "4i", 0.1315, 0, 0.4355], ["Au", "4i", 0.3713, 0, 0.2276], ["Be", "4i", 0.3357, 0, 0.8066]], "relaxed_in": "r²SCAN", "starting_structure": "a calculated one from the Alexandria database"}, "ground_state": {"method": "r²SCAN", "program": "our DFT code", "energy_above_hull_meV_per_atom": 6, "magnetic_order": "none"}, "notes_on_the_results": {"notes": ["Within 1.5 eV of the Fermi level the density of states, per eV and atom and averaged over about 0.1 eV, is highest (0.37) at the lower end of that range. Within 1.5 eV of the Fermi level it is lowest (0.21) at the upper end of that range.", "The rest of the states lies in shells that aren't named, such as most elements' outer s, or in no orbital, as between the atoms. At the Fermi level it is so large that the named shells are a poor description. Most metals' empty p shells aren't projected on, so their neighbours' counts and shares take in part of that weight."]}, "run_times": {"this_property": ["Our DFT code, r²SCAN single point with density of states (7 atoms, 726 k-points, 4,400-point k-mesh for the density of states): 47 s on 16 vCPUs (Intel Xeon)."]}}